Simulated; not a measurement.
{"formula": "CaAg2S2", "space_group": "P-3m1", "property": "band gap", "method": {"name": "HSE06, without phonons or spin–orbit coupling, but for the values that name the coupling", "program": "dft", "known_error": "In our tests on 80 compounds of Cu or Ag, HSE06 missed the measured gap by 0.35 eV on average, and was usually too narrow."}, "notes": ["HSE06's band edges were sought on its k-mesh, at points where the ground state's bands lie at or near their edges, and where its own levels pointed to a narrower gap. So a place that symmetry doesn't fix is usually taken from those bands, and is only rough.", "Coordinates of k are in the reciprocal axes of the conventional cell."], "values": {"band_gap_eV": 1.85, "gap_type": "indirect, but nearly direct", "valence_top_at": "near k = (0.07, 0.07, 0)", "conduction_bottom_at": "Γ", "least_direct_gap_eV": 1.87, "least_direct_gap_at": "Γ", "band_gap_with_spin_orbit_eV": 1.83}, "structure": {"cell": {"a": 4.175, "c": 6.862}, "sites": [["Ag", "2d", "1/3", "2/3", 0.3811], ["Ca", "1a", 0, 0, 0], ["S", "2d", "1/3", "2/3", 0.7755]], "relaxed_in": "r²SCAN", "starting_structure": "a calculated one, made by putting other elements into a structure from the Materials Project or the Crystallography Open Database and relaxing it with the learned potential PET-OMat"}, "ground_state": {"method": "r²SCAN", "program": "dft", "energy_above_hull_meV_per_atom": 21, "band_gap_eV": 1.28, "magnetic_order": "none"}, "notes_on_the_results": {"notes": ["At their nearest, the two edges' k-points lie 0.20 Å⁻¹ apart.", "The gap with spin–orbit coupling is HSE06's, less the 0.02 eV that the coupling takes from the gap in r²SCAN on this structure."]}, "run_times": {"this_property": ["HSE06 single point with band energies (5 atoms, 196 k-points, bands at 2 k-points): 11 s on 16 vCPUs (AMD EPYC).", "r²SCAN+SOC single point with band energies (5 atoms, 144 k-points, with a search for the band edges over many further k-points): 8 s on 16 vCPUs (AMD EPYC).", "Together these used 5.1 vCPU-minutes.", "Of these, the runs added for a study of the band edges with spin–orbit coupling (methods run: r²SCAN+SOC) used 2.1 vCPU-minutes.", "A calculation may also rest on runs that weren't added for it."]}}